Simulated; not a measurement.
{"formula": "La4ZnGa3", "space_group": "I4/mmm", "property": "plasma frequency and Fermi velocity", "method": {"name": "r²SCAN", "program": "The DFT code and BoltzTraP2 26.3.1", "known_error": "In our tests on 28 metals, its plasma frequencies missed the measured ones by 13% in the median and were mostly too high, most of all in the magnets Fe and FeSn, at 1.7 and 2.6 times the measured."}, "notes": ["BoltzTraP2 interpolated the bands from 1624 irreducible k-points. The sums over the Fermi surface are at 300 K, without spin–orbit coupling. The plasma frequency is Drude's, unscreened. All electrons are taken to have one mean free path λ, which isn't calculated. Correlations that make electrons heavier are left out."], "values": {"plasma_frequency_eV": 2.9, "rms_fermi_velocity_1e5_m_per_s": 3.24, "resistivity_times_mean_free_path_1e-16_ohm_m2": 23.4, "lowest_plasma_frequency_eV": 2.78, "highest_plasma_frequency_eV": 3.12, "resistivity_times_mean_free_path_along_best_axis_1e-16_ohm_m2": 23.2, "resistivity_times_mean_free_path_along_worst_axis_1e-16_ohm_m2": 23.6}, "structure": {"cell": {"a": 5.313, "c": 15.214}, "sites": [["La", "8g", 0, 0.5, 0.1251], ["Zn", "2a", 0, 0, 0], ["Ga", "2b", 0, 0, 0.5], ["Ga", "4e", 0, 0, 0.2478]], "relaxed_in": "r²SCAN", "starting_structure": "a calculated one from the Alexandria database"}, "ground_state": {"method": "r²SCAN", "program": "dft", "energy_above_hull_meV_per_atom": 50, "magnetic_order": "none"}, "notes_on_the_results": {"notes": ["The plasma frequency is 2.78 eV in the ab plane and 3.12 along c, with a root mean square of 2.90. On their own k-mesh, these sums have 0.82 states per eV and atom at the Fermi level.", "The resistivity times λ is 23.2 × 10⁻¹⁶ Ω m² in the ab plane and 23.6 along c, with a harmonic mean of 23.4."]}, "run_times": {"this_property": ["r²SCAN single point with band energies, 2 runs (8 atoms, 243 k-points): 16 s (bands at 46 k-points) and 17 s (bands at 100 k-points) on 4 vCPUs (AMD EPYC).", "r²SCAN single point with band energies, 7 runs (8 atoms, 243 k-points): from 8 s (bands at 244 k-points) to 45 s (bands at 1,624 k-points) on 16 vCPUs (AMD EPYC), summing to 2.0 min.", "BoltzTraP2, band interpolation and Boltzmann transport, 5 runs (8 atoms, 7 bands): from 3 s (46 irreducible k-points) to 20 s (1,624 irreducible k-points) on 4 vCPUs (Intel Xeon), summing to 42 s.", "Together these used 38 vCPU-minutes."]}}